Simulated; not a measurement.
{"formula": "TiAs2O7", "space_group": "C2/c", "property": "point defect", "of": {"defect": "Cl on O's site", "site": ["O", "8f", 0.2408, 0.0086, 0.9228]}, "method": {"name": "r²SCAN supercell at one k-point, searched from several starting structures in PBEsol, relaxed in VASP, given its energies by single points in our DFT code, corrected for its size, and set against HSE06's band edges", "program": "VASP 6.6.1 for the supercells' structures, with our DFT code for their energies, our DFT code for the band edges and the permittivity, and pydefect 0.10.1 for the correction", "known_error": "Twenty donors' levels were 0.15 eV from measured ones on average, but the seven deeper than 0.1 eV were 0.4 off and the worst 1.4; formation energies were 0.5 eV off for Schottky and Frenkel pairs, nearly all in halides, and a like calculation of neutral oxygen vacancies was 0.8 eV off. All those tests but the oxygen vacancies' had VASP's energies for the supercells, and not our DFT code's. The cells weren't relaxed again in our DFT code, which would usually change the energies only slightly."}, "notes": ["Only the nearest neighbours are listed, so longer bonds may be left out. In such a compound of Ti, HSE06's gap may be too wide as well as too narrow, and the levels' depths err with it. The edges' error also passes into the formation energies of charged states, and of those with a shallow or localised carrier.", "The remaining notes are on the crystal's structure and ground state.", "In a wide-gap oxide of Ti, V, Nb, Ta, Mo or W, the gap in r²SCAN is typically 0 to 15% below the measured edge of absorption, by our tests."], "caution": "Some of these results are doubtful; see the notes after them.", "structure": {"cell": {"a": 6.903, "b": 7.973, "c": 9.459, "beta": 103.96}, "sites": [["Ti", "4a", 0, 0, 0], ["As", "8f", 0.1945, 0.3664, 0.1988], ["O", "4e", 0, 0.4716, 0.25], ["O", "8f", 0.1059, 0.1817, 0.13], ["O", "8f", 0.1296, 0.1607, 0.6466], ["O", "8f", 0.2408, 0.0086, 0.9228]], "relaxed_in": "r²SCAN", "starting_structure": "a measured one from the Crystallography Open Database"}, "values": {"host_band_gap_eV": 4.58, "stable_charges": [1], "further_charges_may_be_stable": true, "transition_levels": [], "formation_energy_with_fermi_level_at_valence_band_top_eV": {"+1": -1.06}, "formation_energy_with_fermi_level_in_mid_gap_eV": 1.23, "growth_for_these_energies": {"favours_the_defect": "most", "chemical_potentials_from_elements_at_0_K_eV": {"Cl": -1.2, "O": -1.3}, "in_equilibrium_with": ["Cl₂ gas at 1000 K and 1 bar", "solid TiO₂ from the Materials Project", "solid As₂O₃ from the Materials Project"]}}, "ground_state": {"method": "r²SCAN", "program": "our DFT code", "energy_above_hull_meV_per_atom": 0, "magnetic_order": "none"}, "notes_on_the_results": {"notes": ["Charges from +1 to −1 were calculated, in a supercell of 80 atoms whose images lie 10.3 Å apart. There, at one mean-value k-point, away from Γ, VASP relaxed 13 defect structures with PBEsol, and then, with r²SCAN, the best at each charge that the defect held. A relaxation stops, often at its first step in the second functional, once it is predicted to gain under 4 meV more in the first or 8 meV in the second, and that gain is counted. One that runs out of steps may have up to 50 meV left. The size correction (after Kumagai and Oba) uses a static permittivity of 14 to 21 by axis. Of three sites it is on the one that is lowest at a charge of +1, by 0.10 and 0.29 eV in PBEsol. Its other charges were started only there, and on another site its levels may differ. Of the four sites that O has, only three were calculated.", "Aligned by the mean electrostatic potential, HSE06's valence-band top lies 0.79 eV below r²SCAN's, and its conduction-band bottom 0.54 eV above r²SCAN's, whose gap is 3.26 eV with the supercell's settings. Unless it is said below, a deep level stays put while those edges move, so its depth changes by that edge's shift.", "The formation energies and levels are from single points in our DFT code with r²SCAN, at the same k-point, on the structures that VASP relaxed: the perfect cell's and the defect's at charges of +1, 0 and −1. The elements' energies are our DFT code's too, as the chemical potentials are. The structures, the spins, the orbitals that decide which states count and the relaxation that follows a capture are VASP's. So are r²SCAN's own gap and band edges above.", "At a charge of +1, it has 1 As at 2.11 Å and 1 Ti at 2.54 Å, where O had 1 As at 1.66 Å and 1 Ti at 1.97 Å, and lies 0.4 Å off the site. At a charge of −1, it has 1 Ti at 2.33 Å, 1 As at 2.68 Å and 2 O at 2.69 to 2.72 Å, where O had 1 As at 1.66 Å, 1 Ti at 1.97 Å and 1 O at 2.77 Å, and lies 0.8 Å off the site.", "The following capture's numbers are only for information, and aren't settled, since the energy of one of its two charges isn't. At a charge of −1 the defect can capture a hole from the valence-band top, which frees 3.18 eV. The atoms then move, by 4.0 amu^½ Å in mass-weighted distance, and give 1.27 eV to phonons, so the emission peaks at 1.91 eV. Of that relaxation, 0.34 eV is the correction for the cell's size, mostly for the ions' polarisation beyond it. The motion and its forces are only those within the cell. By the forces that set off that motion, the phonons' mean energy is 60 meV, and so the Huang–Rhys factor is 21. That makes the band 0.65 eV wide at half its height in the cold, and 0.72 eV at 300 K. The two states' parabolas cross 0.72 eV up, which is the classical barrier to capture without light. Any error in HSE06's gap passes into these energies. This capture is at the level (0/−1), 3.18 eV above the valence-band top and 1.40 eV below the conduction-band bottom. That isn't among the levels above, since the state at a charge of 0 misses being stable by 0.32 eV where it comes nearest. In that state, with one unpaired electron and 67% of the atoms' spin on one Cl, one As and one O, it has 1 As at 2.36 Å, 1 Ti at 2.45 Å and 4 O at 2.74 to 2.86 Å, where O had 1 As at 1.66 Å, 1 Ti at 1.97 Å and 2 O at 2.70 to 2.77 Å, and lies 0.6 Å off the site.", "At a charge of −1, but for the move of the conduction-band bottom to HSE06's, electrons are bound hardly more deeply than in the perfect crystal, if at all, and may lie on the host. So that charge isn't counted. Whether a charge more negative than +1 is stable isn't known, since that turns on an energy that this method can't give.", "These numbers aren't settled, and are only for information. With the Fermi level at the valence-band top, the formation energy came out at 2.77 eV at a charge of 0 and 5.94 eV at −1. Counted from the valence-band top, the runs put the level (+1/−1) at 3.50 eV.", "Cl₂ and O₂ are taken as no richer than at 1000 K and 1 bar, and all else is at 0 K. With the Fermi level less than 1.06 eV above the valence-band top its energy is below zero, so it would form until it had pushed the Fermi level back. The supercell's shape and volume were held, and the strain around this Cl reaches its images, so the formation energies may be too high or too low.", "Another form of this crystal is 5 meV per atom lower, so this one may be unstable to a distortion that this supercell can't hold."]}, "run_times": {"this_property": ["Our DFT code, r²SCAN single point, 5 runs: from 10 s (20 atoms, 45 k-points) to 70 s (80 atoms, 1 k-point, spin-polarised) on 4 vCPUs, summing to 3.2 min.", "Our DFT code, HSE06 single point with band energies (20 atoms, 30 k-points, bands at 3 k-points): 74 s on 16 vCPUs (AMD EPYC).", "Our DFT code, r²SCAN single point with band energies (20 atoms, 75 k-points, bands at 4 k-points): 29 s on 4 vCPUs (AMD EPYC).", "Our DFT code, r²SCAN DFPT Γ-point phonons, permittivity and Born charges with their ground state (20 atoms, 45 k-points, further k-points of its own for the field's response): 58 s on 16 vCPUs (AMD EPYC).", "pydefect, finite-size charge corrections, 13 runs: 2 to 4 s each on 4 vCPUs (AMD EPYC), summing to 34 s.", "Its runs, timed or not, include those on the perfect crystal, and any on an element, but not those behind its hull of competing phases."]}}